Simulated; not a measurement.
{"formula": "Ca2Al2Sn2O9", "space_group": "Pbcn", "property": "point defect", "of": {"defect": "Al on Sn's site"}, "method": {"name": "DD-RSH-CAM supercell at one k-point, with the atoms held where r²SCAN left them after a search in PBEsol, and corrected for its size", "program": "VASP 6.6.1, with our DFT code for the band gap and the permittivities, and pydefect 0.10.1 for the correction"}, "notes": ["Charges from +3 to −1 were calculated, in a supercell of 120 atoms whose images lie 10.5 Å apart. There, at one mean-value k-point, away from Γ, VASP relaxed 16 defect structures with PBEsol, and then, with r²SCAN, the best at each charge that the defect held. A relaxation stops, often at its first step in the second functional, once it is predicted to gain under 4 meV more in the first or 8 meV in the second, and that gain is counted. One that runs out of steps may have up to 50 meV left. The size correction (after Kumagai and Oba) uses a static permittivity of 9.0 to 9.9 by axis.", "VASP then ran DD-RSH-CAM on four of the defect's structures and on the perfect cell, with the atoms held. Those are the states that were stable in r²SCAN or might become so, and the hybrid hasn't tested any other charge. The valence-band top is the perfect cell's highest level, moved by r²SCAN's step from its k-point to the true top, and the gap of 6.7 eV is DD-RSH-CAM's by our DFT code. These values leave out spin–orbit coupling, which hardly changes the ground state's gap. DD-RSH-CAM's share of exact exchange falls from 100% at short range to 30% at long range, which is the inverse of the crystal's electronic permittivity, and is half way between at 0.3 Å.", "This Al has no valence electron left to give once the defect's charge is −1, so at +1 the further holes are on the host's atoms. Only the nearest neighbours are listed, so longer bonds may be left out.", "The remaining notes are on the crystal's structure and ground state.", "The gap in r²SCAN is typically 20 to 30% too narrow, by our tests."], "caution": "Some of these results are doubtful; see the notes after them.", "values": {"host_band_gap_eV": 6.65, "stable_charges": [2, 1, 0, -1], "transition_levels": [{"charges": "+2/+1", "above_valence_band_eV": 1.6, "below_conduction_band_eV": 5.05}, {"charges": "+1/0", "above_valence_band_eV": 2.68, "below_conduction_band_eV": 3.98}, {"charges": "0/-1", "above_valence_band_eV": 2.69, "below_conduction_band_eV": 3.96}]}, "structure": {"cell": {"a": 8.995, "b": 5.5, "c": 14.914}, "sites": [["Ca", "8d", 0.0669, 0.1376, 0.1459], ["Al", "8d", 0.1568, 0.3093, 0.5286], ["Sn", "8d", 0.1554, 0.3661, 0.834], ["O", "4c", 0, 0.4732, 0.25], ["O", "8d", 0.0146, 0.2279, 0.9259], ["O", "8d", 0.1618, 0.3089, 0.4095], ["O", "8d", 0.1674, 0.0353, 0.7723], ["O", "8d", 0.2271, 0.4199, 0.0717]], "relaxed_in": "r²SCAN", "starting_structure": "a measured one from the Crystallography Open Database"}, "ground_state": {"method": "r²SCAN", "program": "our DFT code", "energy_above_hull_meV_per_atom": 0, "magnetic_order": "none"}, "notes_on_the_results": {"notes": ["As the Fermi level rises through the gap, the defect's charge goes from +2 to +1, then 0, then −1. (+2/+1) lies 1.60 eV above the valence-band top and 5.05 eV below the conduction-band bottom. (+1/0) lies 2.68 eV above the valence-band top and 3.98 eV below the conduction-band bottom. (0/−1) lies 2.69 eV above the valence-band top and 3.96 eV below the conduction-band bottom.", "Counting from the valence-band top, the study from r²SCAN's energies, in HSE06's gap of 4.8 eV, has (+2/+1) at 0.69 eV; (+1/0) at 0.76 eV; (0/−1) at 1.44 eV. That puts (+2/+1) 4.14 eV, (+1/0) 4.08 eV and (0/−1) 3.39 eV below HSE06's conduction-band bottom.", "At a charge of −1, it has 6 O at 1.87 to 2.22 Å, where Sn had 6 O at 2.02 to 2.21 Å. At a charge of 0, with one unpaired electron and 80% of the atoms' spin on one O, it has 6 O at 1.87 to 2.05 Å, where Sn had 6 O at 2.02 to 2.21 Å. At a charge of +1, it has 5 O at 1.79 to 2.10 Å, where Sn had 6 O at 2.02 to 2.21 Å (of which 1 O is now 2.74 Å away), and lies 0.5 Å off the site, and one O atom has moved 1.2 Å off its site, and two O have formed a bond of 1.53 Å. At a charge of +2, with one unpaired electron and 65% of the atoms' spin on one O, it has 5 O at 1.76 to 2.22 Å, where Sn had 6 O at 2.02 to 2.21 Å (of which 1 O is now 2.82 Å away), and lies 0.6 Å off the site, and one O atom has moved 1.3 Å off its site, and two O have formed a bond of 1.46 Å.", "At a charge of 0, DD-RSH-CAM leaves a force of 1.6 eV/Å, net of any in the perfect cell, on an atom, so that state might gain up to some tenths of an eV by relaxing.", "The charge 0 is stable by only 0.01 eV, which is within this method's error, so it may not be stable at all. In the study in r²SCAN, the last hole at a charge of +2 and +1 is bound hardly more deeply, if at all, than one that traps itself in the perfect crystal, which gains 0.80 eV with its self-interaction avoided. So it may belong or pass to the host, and those charges may not be stable. In our tests on nine oxides of Zn, Cd or main-group metals, DD-RSH-CAM's gap was always wider than the measured one, by 0.7 eV on average. So this gap may be too wide, and levels may lie nearer one edge or both than is given."], "on_the_method": {"known_error": "This sort of defect wasn't checked systematically, but donors' levels deeper than 0.1 eV were 0.4 eV from measured ones on average, and anion vacancies' 0.2 eV."}}, "run_times": {"this_property": ["Our DFT code, r²SCAN DFPT permittivity and Born charges with their ground state (60 atoms, 12 k-points, further k-points of its own for the field's response): 5.0 min on 4 vCPUs (Intel Xeon Platinum 8488C).", "Our DFT code, RPA@r²SCAN dielectric matrix at one q-point with its ground state (60 atoms, 2 k-points, 3,078 empty bands, 100 eV screening cutoff): 4.1 min on 16 vCPUs (AMD EPYC).", "Our DFT code, DD-RSH-CAM single point (60 atoms, 8 k-points): 93 s on 32 vCPUs (AMD EPYC).", "Our DFT code, DD-RSH-CAM's screened stand-in single point with band energies (60 atoms, 8 k-points, bands at 1 k-point): 4.8 min on 32 vCPUs (Intel Xeon).", "Our DFT code, HSE06 single point with band energies (60 atoms, 8 k-points, bands at 1 k-point): 2.9 min on 32 vCPUs (Intel Xeon).", "Our DFT code, r²SCAN single point with band energies (60 atoms, 30 k-points, bands at 4 k-points): 17 s on 16 vCPUs (Intel Xeon).", "Our DFT code, r²SCAN DFPT Γ-point phonons, permittivity and Born charges with their ground state (60 atoms, 12 k-points, further k-points of its own for the field's response): 10 s on one H100 GPU.", "pydefect, finite-size charge corrections, 20 runs: 2 to 3 s each on 4 vCPUs (AMD EPYC), summing to 45 s.", "Its runs, timed or not, include those on the perfect crystal, and the semilocal search for the defect's structures."]}}